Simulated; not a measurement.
{"formula": "CrMnNi4Sn2", "space_group": "R-3m", "property": "relaxed structure and formation energy", "method": {"name": "r²SCAN", "program": "dft", "known_error": "On magnetic metals in our tests, it missed measured formation enthalpies by 0.08 eV per atom and volumes by 2% on average. Its competing phases and elements may have used any of our builds. Put on one zero, their energies agreed within 0.13 meV per atom in nine of ten, but about one magnetic run in fifty ended in another state."}, "notes": ["A learned potential took the relaxation's first steps, and DFT finished it. No distortion of lower symmetry was looked for, except any that an order of spins or orbitals brings, so the crystal may be unstable against one.", "The values with spin–orbit coupling rest on a further run, with no atom moved and the spins started along c. All the others leave it out.", "The hull is built from a list of measured and predicted phases of these elements, in the same method. Most of those were relaxed by a learned potential and then loosely by DFT, which in a few left the potential's cell as it was.", "In our tests the cohesive energies of 22 transition metals missed by 0.4 eV per atom on average, and a compound carries its elements' errors in proportion.", "The states at the Fermi level are averaged over about 0.1 eV.", "A label such as Ni1 counts that element's sites, in the structure's order.", "Our list of phases has no other structure of this formula, so none was compared.", "The relaxed crystal is itself among the listed phases, one from the Materials Project.", "r²SCAN puts the magnetic metals Cr, Fe and Co too low in energy beside many of their compounds, so one that has been made can seem unstable, most of all where that element is among its competing phases. In our tests, the formation energies of CoSb, Co₂P, Zr₂Co, HfCo₂, FeGe, FeSi and Cr₃Si lay about 0.1 to 0.2 eV per atom above measured ones, but those of Pt's alloys with Cr or Fe (CrPt₃, FePt, FePt₃ and Fe₃Pt) lay about as far below. r²SCAN puts grey tin, the reference for Sn, about 0.1 eV per atom too far below white tin, the metal (against the real difference in Mehl et al., arXiv:2010.07168). So a metal's formation energy can be about 0.1 eV too high for each Sn atom, as our fit to measured intermetallics also finds, with a wide scatter. That changes its energy above the hull only where elemental Sn is a competing phase.", "r²SCAN can give a metal moments that are too large, or that the real one lacks, and can choose the wrong order."], "structure": {"cell": {"a": 4.257, "c": 20.892}, "sites": [["Cr", "3a", 0, 0, 0], ["Mn", "3b", 0, 0, 0.5], ["Ni", "6c", 0, 0, 0.1275], ["Ni", "6c", 0, 0, 0.3771], ["Sn", "6c", 0, 0, 0.252]], "relaxed_in": "r²SCAN", "before_relaxation": {"source": "a calculated one from the Alexandria database", "space_group": "R-3m", "cell": {"a": 4.288, "c": 20.993}, "sites": [["Cr", "3a", 0, 0, 0], ["Mn", "3b", 0, 0, 0.5], ["Ni", "6c", 0, 0, 0.1265], ["Ni", "6c", 0, 0, 0.3771], ["Sn", "6c", 0, 0, 0.2514]]}}, "values": {"formation_energy_eV_per_atom": -0.16, "energy_above_hull_meV_per_atom": 47, "cohesive_energy_eV_per_atom": 4.14, "band_gap_eV": 0.0, "states_at_fermi_level_per_eV_per_atom": 0.56, "unenhanced_sommerfeld_coefficient_mJ_per_K2_per_mol_of_atoms": 1.32, "density_g_per_cm3": 8.8, "volume_Å3_per_atom": 13.66, "magnetic_order": "ferromagnetic", "kind_of_order_is_decided_in_this_method": true, "net_moment_μB_per_formula_unit": 8.49, "formation_energy_with_spin_orbit_eV_per_atom": -0.159, "band_gap_with_spin_orbit_eV": 0.0, "states_at_fermi_level_with_spin_orbit_per_eV_per_atom": 0.56, "dimensions_of_bonding": 3, "is_polar": false, "nearest_neighbours_Å": {"Mn–Ni": 2.57, "Ni–Sn": 2.58, "Cr–Ni": 2.62}, "neighbours": {"Cr": "8 Ni (6 at 2.62 and 2 at 2.66 Å) and 6 Sn at 2.99 Å", "Mn": "8 Ni (2 at 2.57 and 6 at 2.59 Å) and 6 Sn at 3.04 Å", "Ni1": "3 Mn at 2.59 Å, 4 Sn (1 at 2.60 and 3 at 2.64 Å), 1 Cr at 2.66 Å and 6 Ni (3 at 2.95 and 3 at 3.02 Å)", "Ni2": "1 Mn at 2.57 Å, 4 Sn (3 at 2.58 and 1 at 2.61 Å), 3 Cr at 2.62 Å and 6 Ni (3 at 3.02 and 3 at 3.06 Å)", "Sn": "8 Ni at 2.58 to 2.64 Å, 3 Cr at 2.99 Å and 3 Mn at 3.04 Å"}, "lowest_mixture_of_other_formulas": [{"formula": "Ni3Sn2", "space_group": "Pnma", "share_of_atoms": 0.625, "formation_energy_eV_per_atom": -0.215, "structure_is_from": "the Materials Project"}, {"formula": "MnNi", "space_group": "Pm-3m", "share_of_atoms": 0.25, "formation_energy_eV_per_atom": -0.292, "structure_is_from": "the Materials Project"}, {"formula": "Cr", "share_of_atoms": 0.125}], "energy_above_that_mixture_meV_per_atom": 47}, "notes_on_the_results": {"notes": ["The formation energy is relative to antiferromagnetic bcc Cr, antiferromagnetic δ-Mn (lower in r²SCAN than its usual form), ferromagnetic fcc Ni and grey Sn."]}, "run_times": {"relaxation_and_ground_state": ["The learned potential PET-OMat, first guess at the structure, which DFT may not use (8 atoms): 9 s on 4 vCPUs (AMD EPYC).", "r²SCAN single point, 8 runs (8 atoms, spin-polarised): from 9 s (108 k-points) to 44 s (800 k-points, light settings) on 4 vCPUs (Intel Xeon), summing to 3.2 min.", "r²SCAN single point, 8 runs (spin-polarised): from 12 s (16 atoms, 250 k-points, light settings) to 56 s (32 atoms, 200 k-points, light settings) on 16 vCPUs, summing to 4.2 min.", "r²SCAN relaxation, 2 runs (spin-polarised, 5 steps): 14 s (8 atoms, 392 k-points) and 26 s (16 atoms, 168 k-points) on 16 vCPUs (AMD EPYC).", "r²SCAN single point with band energies (8 atoms, 864 k-points, bands at 213 k-points, spin-polarised): 11 s on 16 vCPUs (AMD EPYC).", "r²SCAN single point with density of states (8 atoms, 196 k-points, 1,568-point k-mesh for the density of states, spin-polarised): 13 s on 16 vCPUs (AMD EPYC).", "r²SCAN+SOC single point with density of states (8 atoms, 196 k-points, 1,568-point k-mesh for the density of states): 21 s on 16 vCPUs (AMD EPYC).", "Together these used 1.7 vCPU-hours."]}}